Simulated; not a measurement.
{"property": "core-level binding energies and their shifts (XPS)", "surface": "fluorinated monoclinic HfO₂(-111), with 18.3 F per nm²", "species": "AlHMe2 (hydridodimethylaluminium), after a reaction on the surface. It is split into CH3Al (bonded to the surface's F) and CH4 (with no bond to the surface). Within the adsorbate 1 Al–H and 1 Al–C bonds opened and 1 C–H bond formed. Within the slab 2 Hf–F bonds opened.", "series": ["Core levels of the products of the adsorption of compounds of Al on fluorinated monoclinic HfO₂(-111), with 18.3 F per nm², changing the ligands", "Core levels of the products of the adsorption of AlHMe2 on monoclinic HfO₂(-111), changing how the surface is ended"], "slab": "The slab was cut from the bulk crystal, with 3 trilayers, of which the lowest is held. Some of the top layer's O were each exchanged for two F, at places that were sought with the learned potential PET-MAD and ranked in r²SCAN+rVV10. That layer is an oxyfluoride, with about a quarter of the F below the surface. Its back has the same ending, which is held too. Here its cell has 48 F, 36 Hf, 48 O, Al, 7 H and 2 C in all, on 1.31 nm², which makes 0.76 of the added species per nm². The clean face is metastable, as a rearranged form of a slab of 132 atoms lies about 2.0 eV lower in r²SCAN+rVV10.", "definition": "A binding energy is the energy that takes one electron out of that atom's core shell, with the other electrons relaxed and the nuclei held, as in the main line of an X-ray photoelectron spectrum (XPS). It counts from the clean face's vacuum level, with the substrate's own lines held where they are on the clean face, as spectra are aligned in practice. A measured spectrum counts from the sample's Fermi level, and so lies several eV lower, so it's the distances between the lines here, the substrate's included, that compare with one. A shift is this line less the other, so that a positive one is a higher binding energy. Its initial-state part is the change in the depth of the shell's Kohn–Sham level without a hole, and its final-state part is the rest, which is negative where the hole is better screened. Satellites, multiplets and vibrations are left out.", "method": "Plane-wave PAW DFT in VASP 6.6.1, in r²SCAN, HSE06 and PBEsol, all on that one structure, with a cutoff of 450 eV, real-space projectors, Gaussian smearing of 0.05 eV, the Γ point, and the Coulomb kernel cut off across the vacuum. The PAW files are F, Hf_sv_GW, O, Al_GW, H and C. Each energy is the difference of two self-consistent total energies, with and without the hole (ΔSCF). The hole is spherical and has no spin, and the rest of the core is frozen. The runs have no spin. The electron leaves the slab. Our own classical correction turns the thin slab, with a hole in every cell, into a thick solid with one hole. It treats the hole as a charge in a layered dielectric (after Komsa and Pasquarello, Phys. Rev. Lett. 110, 095505, 2013), whose permittivity is the slab's own answer to a field in r²SCAN. With a hole the bands' fillings are held, with few or no empty bands, so VASP's warnings of too few bands and of their order are expected. The energy is minimised until a step gains under 3 meV, or for at most 16 steps (twice, if those still gain over 30), in PBEsol from the ground state's orbitals, and then in each other functional from the last one's. That aims at the state which grows out of the ground state, though where the hole pulls an empty level down, electrons can drift into it. Charges are Bader's, from critic2, and count the hole's own. They're only a rough guide to a shift, since a hole makes its atom's basin swell, and the border between two atoms of one element moves easily. So a species' gain of Bader electrons overstates what the hole draws from the slab, most of all where its atom is bonded to the surface. A bond here is a distance within about 0.4 Å of the sum of two covalent radii. For H that is 0.3 Å, so a line's fragment may be named without an H that bridges to the surface.", "scale": "The calculation gives only differences, so each functional is made to match one measured line of each element, which no shift depends on: Al 2p3/2 at 72.7 eV from the Fermi level in aluminium (as given by Preobrajenski et al., 2021), with HSE06 made to match r²SCAN on AlCl3 gas instead; C 1s at 290.84 eV in CH4 gas (as given by Wang and Chong, 2025); F 1s at 694.31 eV in HF gas (as given by Beach, 1985); Hf 4f7/2 at 14.2 eV from the Fermi level in hafnium (as given by the X-Ray Data Booklet), with HSE06 made to match r²SCAN on HfCl4 gas instead; O 1s at 539.9 eV in H2O gas (as given by Ozaki et al., 2016). ", "known_errors": "Our lab check was on OH, water and small molecules on oxides, half of them on TiO₂. r²SCAN missed 14 measured shifts between two lines of one element in one sample by 0.30 eV on average, or 11% of their mean size (HSE06 by 0.31 eV and PBEsol by 0.29 eV), and by 1.1 at most, and had the right sign in 14 of the 14 of 0.2 eV or more. It missed 4 distances between lines of unlike elements by 0.34 eV on average, or 0.16% (HSE06 by 0.26 eV and PBEsol by 0.53 eV), and by 0.5 at most. That met our own marks. It had no case like this one, with such a species on this sort of substrate, so these values' errors may be larger. A transition metal's own line in a compound is less sure: r²SCAN missed 6 measured shifts of Ti, Cr, Fe and Co between gases by 0.45 eV on average, or 18% (HSE06 by 0.30 eV). The scale of Al and Hf is set in a metallic crystal, and carries over to other materials less well. On such scales r²SCAN's binding energies of gases were off from measurements by -0.1 to +0.1 eV for Sn, -1.2 to -0.3 eV for Ti, -1.1 to -0.3 eV for Cr, +0.3 to +0.4 eV for Fe and +0.2 to +0.9 eV for Co (at most 0.3%), and no other element was tested. A distance between such a line and another element's has that error too, and shifts between like compounds should be surer. On the molecules by which we chose the PAW files, r²SCAN's shifts differed on average from those of all-electron PySCF, whose whole core relaxes, by 0.15 eV for Al (6%; 6 molecules; 0.09 eV in the final-state part alone), 0.05 eV for C (1%; 10 molecules; 0.03 eV in the final-state part alone), 0.03 eV for F (3%; 8 molecules; 0.01 eV in the final-state part alone), 0.04 eV for Hf (2%; 3 molecules; 0.25 eV in the final-state part alone) and 0.03 eV for O (2%; 8 molecules; 0.05 eV in the final-state part alone). In tests on a few insulators and semiconductors, a line moved by 0.03 eV on average and 0.16 at most with the holes twice as far apart, at the same coverage (21 holes, in PBEsol); by 0.03 eV on average and 0.10 at most with a thicker slab (9 holes, in PBEsol); by 0.01 eV on average and 0.08 at most with a finer k-mesh (15 holes, in PBEsol); by 0.03 eV on average and 0.13 at most with a cutoff of 600 eV and exact projectors (9 holes, in r²SCAN). Between our thin slabs of one compound, the distance of the substrate's own lines from each other varies by up to about 0.4 eV (0.7 in SrTiO₃). No shift of a surface species from a free molecule was checked against measurements, and such a one also has the error of the face's vacuum level. The lines are for this coverage, and include the field of the species in the other cells. In three PBEsol tests outside metals, a quarter of the coverage moved a line by 0.14 to 0.37 eV, or 14 to 27% of the species' change to the vacuum level. A line also depends on its structure: bonds 0.02 Å shorter moved one molecule's Hf 4f by 0.22 eV.", "substrate": {"about": "Its own lines are of a hole on one atom near the clean slab's middle, which is only 5 Å under its outermost atoms, moved by their initial-state shifts to the mean of that element's atoms there.", "binding_energy_eV": {"Hf 4f7/2": {"r²SCAN": 23.8, "HSE06": 23.9, "PBEsol": 23.3}, "O 1s": {"r²SCAN": 537.84, "HSE06": 537.95, "PBEsol": 537.83}}, "standard_deviation_of_those_atoms'_levels_in_r²SCAN_eV": {"Hf": 0.08, "O": 0.21}, "electronic_permittivity_in_the_slab's_middle_in_r²SCAN": 4.7, "change_of_the_vacuum_level_from_the_clean_face's_in_r²SCAN_eV": -0.95}, "lines": [{"line": "Al 2p3/2", "atom": "Al1", "which_is": "Al in CH3Al, bonded to C, and to 3 F of the surface", "atoms_like_it_with_itself": 1, "bond_lengths_ang": {"C": [1.91], "surface F": [1.73, 1.75, 1.77]}, "height_over_the_clean_face's_outermost_heavy_atom_ang": 0.6, "binding_energy_eV": {"r²SCAN": 82.46, "HSE06": 82.53, "PBEsol": 82.18}, "shifts": [{"from": "free AlHMe2's Al bonded to H and 2 C", "eV": {"r²SCAN": 2.65, "HSE06": 2.77, "PBEsol": 2.4}, "initial-state_part_in_r²SCAN_eV": 3.43, "final-state_part_in_r²SCAN_eV": -0.78}], "in_r²SCAN": {"bader_charge_without_and_with_the_hole_e": [2.43, 2.78], "species'_gain_of_bader_electrons_with_the_hole": 0.26, "correction_for_the_hole's_images_already_included_eV": 2.75}}, {"line": "C 1s", "atom": "C2", "which_is": "C in CH3Al, bonded to 3 H and Al", "atoms_like_it_with_itself": 1, "bond_lengths_ang": {"H": [1.09, 1.09, 1.09], "Al": [1.91]}, "height_over_the_clean_face's_outermost_heavy_atom_ang": 2.5, "binding_energy_eV": {"r²SCAN": 290.76, "HSE06": 290.87, "PBEsol": 290.8}, "shifts": [{"from": "free AlHMe2's C bonded to 3 H and Al", "eV": {"r²SCAN": 1.11, "HSE06": 1.19, "PBEsol": 1.05}, "initial-state_part_in_r²SCAN_eV": 1.82, "final-state_part_in_r²SCAN_eV": -0.71}], "in_r²SCAN": {"bader_charge_without_and_with_the_hole_e": [-0.79, -1.4], "species'_gain_of_bader_electrons_with_the_hole": 0.1, "correction_for_the_hole's_images_already_included_eV": 3.02}}, {"line": "C 1s", "atom": "C3", "which_is": "C in CH4 (which has no bond to the surface), bonded to 4 H", "atoms_like_it_with_itself": 1, "bond_lengths_ang": {"H": [1.09, 1.09, 1.09, 1.09]}, "height_over_the_clean_face's_outermost_heavy_atom_ang": 1.7, "binding_energy_eV": {"r²SCAN": 290.76, "HSE06": 290.79, "PBEsol": 290.65}, "shifts": [{"from": "free AlHMe2's C bonded to 3 H and Al", "eV": {"r²SCAN": 1.1, "HSE06": 1.11, "PBEsol": 0.9}, "initial-state_part_in_r²SCAN_eV": 1.44, "final-state_part_in_r²SCAN_eV": -0.34}], "in_r²SCAN": {"bader_charge_without_and_with_the_hole_e": [0.02, -1.15], "species'_gain_of_bader_electrons_with_the_hole": 0.04, "correction_for_the_hole's_images_already_included_eV": 2.92}}, {"line": "F 1s", "atom": "F4", "which_is": "surface F bonded to Hf, and to Al of the species", "atoms_like_it_with_itself": 1, "bond_lengths_ang": {"Hf": [2.24], "species Al": [1.73]}, "height_over_the_clean_face's_outermost_heavy_atom_ang": -0.4, "doubt": "Its energy was slow to settle, probably as electrons drifted into a level that the hole pulls down. So every functional's value may include some or all of that transfer, and a measured line may be split, or lie higher. ", "binding_energy_eV": {"r²SCAN": 693.3, "HSE06": 693.27, "PBEsol": 693.12}, "in_r²SCAN": {"bader_charge_without_and_with_the_hole_e": [-0.84, -0.04], "correction_for_the_hole's_images_already_included_eV": 2.53}}, {"line": "F 1s", "atom": "F5", "which_is": "surface F bonded to Hf, and to Al of the species", "atoms_like_it_with_itself": 2, "bond_lengths_ang": {"Hf": [2.15], "species Al": [1.75]}, "height_over_the_clean_face's_outermost_heavy_atom_ang": 0.1, "binding_energy_eV": {"r²SCAN": 693.87, "HSE06": 693.9, "PBEsol": 693.67}, "in_r²SCAN": {"bader_charge_without_and_with_the_hole_e": [-0.82, -0.02], "range_of_the_like_atoms'_initial-state_shifts_from_this_one_eV": [0.0, 0.24], "correction_for_the_hole's_images_already_included_eV": 2.6}}, {"line": "Hf 4f7/2", "atom": "Hf6", "which_is": "surface Hf bonded to 4 O and 4 F", "atoms_like_it_with_itself": 1, "bond_lengths_ang": {"O": [2.08, 2.13, 2.14, 2.21], "F": [2.17, 2.24, 2.31, 2.36]}, "height_over_the_clean_face's_outermost_heavy_atom_ang": -2.4, "doubt": "Its energy was slow to settle, probably as electrons drifted into a level that the hole pulls down. So every functional's value may include some or all of that transfer, and a measured line may be split, or lie higher. ", "binding_energy_eV": {"r²SCAN": 22.94, "HSE06": 22.89, "PBEsol": 22.67}, "shifts": [{"from": "the substrate's own line", "eV": {"r²SCAN": -0.86, "HSE06": -1.0, "PBEsol": -0.63}, "initial-state_part_in_r²SCAN_eV": -0.15, "final-state_part_in_r²SCAN_eV": -0.71}], "in_r²SCAN": {"bader_charge_without_and_with_the_hole_e": [2.27, 2.22], "correction_for_the_hole's_images_already_included_eV": 2.23}}, {"line": "Hf 4f7/2", "atom": "Hf7", "which_is": "surface Hf bonded to 4 F and 4 O", "atoms_like_it_with_itself": 1, "bond_lengths_ang": {"F": [1.9, 2.09, 2.17, 2.25], "O": [2.11, 2.18, 2.29, 2.29]}, "height_over_the_clean_face's_outermost_heavy_atom_ang": -2.2, "doubt": "Its energy was slow to settle, probably as electrons drifted into a level that the hole pulls down. So every functional's value may include some or all of that transfer, and a measured line may be split, or lie higher. ", "binding_energy_eV": {"r²SCAN": 24.88, "HSE06": 24.9, "PBEsol": 24.33}, "shifts": [{"from": "the substrate's own line", "eV": {"r²SCAN": 1.07, "HSE06": 1.01, "PBEsol": 1.03}, "initial-state_part_in_r²SCAN_eV": 0.81, "final-state_part_in_r²SCAN_eV": 0.26}], "in_r²SCAN": {"bader_charge_without_and_with_the_hole_e": [2.74, 2.91], "correction_for_the_hole's_images_already_included_eV": 2.28}}, {"line": "F 1s", "atom": "F8", "which_is": "surface F bonded to Hf", "atoms_like_it_with_itself": 1, "bond_lengths_ang": {"Hf": [1.92]}, "height_over_the_clean_face's_outermost_heavy_atom_ang": -0.5, "binding_energy_eV": {"r²SCAN": 691.27, "HSE06": 691.28, "PBEsol": 691.15}, "in_r²SCAN": {"bader_charge_without_and_with_the_hole_e": [-0.68, 0.04], "correction_for_the_hole's_images_already_included_eV": 2.41}}], "agreement_of_the_functionals": {"shifts_whose_sign_they_agree_on": 5, "shifts_whose_sign_they_disagree_on": 0, "their_mean_span": "0.23 eV, or 17% of the shifts' mean size"}, "clean_face's_top_atoms'_binding_energies_in_r²SCAN_eV": ["F bonded to Hf, 0.0 Å deep: 690.96", "Hf bonded to 5 F and 3 O, 1.8 Å deep: 24.59", "F bonded to 2 Hf, 0.9 Å deep: 692.22", "F bonded to 3 Hf, 1.4 Å deep: 693.89", "Hf bonded to 5 F and 4 O, 2.1 Å deep: 25.17", "Hf bonded to 3 O and 4 F, 2.2 Å deep: 24.73", "Hf bonded to 3 F and 4 O, 2.7 Å deep: 24.60"], "structure": {"about": "In Å, with z along the outward normal. The atoms with lines are numbered, and the rest of the species and the slab's nearest atoms follow.", "cell_ang": [[11.87, 0.0, 0.0], [-4.945, 11.033, 0.0], [0.0, 0.0, 24.0]], "atoms": ["Al1 0.00 0.00 0.00", "C2 0.25 0.23 1.87", "C3 -3.51 0.86 1.11", "F4 1.34 -0.46 -0.99", "F5 -1.17 -1.18 -0.56", "Hf6 1.99 0.22 -3.03", "Hf7 1.12 -7.02 -2.86", "F8 -1.19 -5.81 -1.16", "H -3.36 -0.10 0.62", "H 0.68 -0.66 2.33", "H -0.69 0.45 2.38", "H 0.93 1.06 2.08", "H -2.75 1.58 0.81", "H -4.48 1.26 0.82", "H -3.48 0.73 2.19", "F -0.59 1.38 -0.94", "F 0.87 -7.97 -1.22", "Hf -2.13 -5.70 -2.83", "O 2.02 -1.85 -3.20", "F 1.42 -5.34 -1.67", "O 3.14 -7.49 -2.46", "O 3.86 -0.15 -2.06", "O 1.39 0.24 -5.08", "Hf -1.64 -1.99 -2.50", "F -0.95 -7.68 -2.97", "F 2.40 1.83 -1.63", "O 1.51 -9.03 -3.61", "O 3.11 1.94 -3.87", "F -0.17 -5.28 -3.49", "O 0.75 -7.09 -5.11", "O 2.42 -5.41 -3.81", "F 0.58 2.03 -3.27", "F -0.31 -0.29 -2.92", "F -0.03 -3.09 -1.66", "F -2.63 0.19 -2.08", "F -3.24 -7.27 -2.10", "F -3.62 -1.98 -1.48", "F 6.47 0.62 -1.72", "O -2.50 -3.78 -2.66"]}, "run_times": ["the ground state of a slab in VASP, in PBEsol and then r²SCAN and then HSE06, with its answer to a field (142 atoms): 4,946 s on 16 vCPUs (Intel Xeon).", "a core hole of a slab in VASP, in PBEsol and then r²SCAN and then HSE06, 8 runs (142 atoms): 2,067 to 3,512 s each on 16 vCPUs (AMD EPYC, Intel Xeon)."]}